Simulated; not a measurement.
{"formula": "LiPbRu2O8", "space_group": "C2/m", "property": "plasma frequency and Fermi velocity", "method": {"name": "r²SCAN", "program": "The DFT code and BoltzTraP2 26.3.1", "known_error": "In our tests on 28 metals, its plasma frequencies missed the measured ones by 13% in the median and were mostly too high, most of all in the magnets Fe and FeSn, at 1.7 and 2.6 times the measured."}, "notes": ["BoltzTraP2 interpolated the bands from 852 irreducible k-points. The sums over the Fermi surface are at 300 K, without spin–orbit coupling. The plasma frequency is Drude's, unscreened. All electrons are taken to have one mean free path λ, which isn't calculated. Correlations that make electrons heavier are left out.", "These are the figures of the magnetic order that is given, and can change much with that order.", "The remaining notes are on the crystal's structure and ground state.", "Without a U, r²SCAN can turn an insulating oxide or halide with moments into a metal.", "The magnetic orders were compared without spin–orbit coupling, which is strong on Ru, and can change which is lowest.", "r²SCAN can give a metal moments that are too large, or that the real one lacks, and can choose the wrong order."], "caution": "Some of these results are doubtful; see the notes after them.", "structure": {"cell": {"a": 8.59, "b": 5.871, "c": 7.191, "beta": 91.94}, "sites": [["Li", "2a", 0, 0, 0], ["Pb", "2c", 0, 0, 0.5], ["Ru", "4i", 0.3702, 0, 0.22], ["O", "4i", 0.2339, 0, 0.0408], ["O", "4i", 0.2855, 0, 0.4396], ["O", "8j", 0.0171, 0.2491, 0.7805]], "relaxed_in": "r²SCAN", "starting_structure": "a calculated one from the Alexandria database"}, "values": {"plasma_frequency_eV": 0.89, "rms_fermi_velocity_1e5_m_per_s": 1.61, "resistivity_times_mean_free_path_1e-16_ohm_m2": 108, "lowest_plasma_frequency_eV": 0.69, "highest_plasma_frequency_eV": 0.99, "resistivity_times_mean_free_path_along_best_axis_1e-16_ohm_m2": 89.7, "resistivity_times_mean_free_path_along_worst_axis_1e-16_ohm_m2": 181, "spin_polarisation_of_current_percent": 100}, "ground_state": {"method": "r²SCAN", "program": "dft", "energy_above_hull_meV_per_atom": 99, "magnetic_order": "ferromagnetic"}, "notes_on_the_results": {"notes": ["The plasma frequency is 0.99 eV along b, 0.96 along [101] and 0.69 at 9° from [10−1], with a root mean square of 0.89.", "The resistivity times λ is 89.7 × 10⁻¹⁶ Ω m² along b, 91.1 at 8° from [101] and 181 at 2° from [10−1], with a harmonic mean of 108.", "The mean plasma frequency is 0.89 eV for the majority spin and 0.00 eV for the minority spin, which add in squares. In these sums the two spins have 0.18 and 0.00 states per eV and atom. With one relaxation time, the current's spin polarisation is 100%, in favour of the majority spin.", "In this method it has few carriers, whose number rests on a slight overlap of the bands, so these figures are only rough."]}, "run_times": {"this_property": ["r²SCAN single point with band energies, 5 runs (12 atoms, 576 k-points, spin-polarised): from 21 s to 47 s (both of those: bands at 320 k-points) on 16 vCPUs, summing to 3.0 min.", "BoltzTraP2, band interpolation and Boltzmann transport, 3 runs (12 atoms, 5 bands): from 3 s (116 irreducible k-points) to 5 s (852 irreducible k-points) on 4 vCPUs (Intel Xeon), summing to 11 s.", "Together these used 48 vCPU-minutes."]}}